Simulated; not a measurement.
{"material": "amorphous Sn₀.₆La₀.₄O₁.₈ on 4H-SiC", "family": "amorphous insulators on GaN and silicon carbide", "design": {"channel": "4H-SiC", "host": "Sn", "guest": "La", "share": 0.4, "nitrogen": 0}, "what": "one periodic stack of amorphous Sn₀.₆La₀.₄O₁.₈ and 4H-SiC(0001), with two interfaces", "formula": "La14Sn21C120H24O75Si120", "method": "Quenched from the melt with the learned potential PET-MAD, and partly relaxed in r²SCAN with the channel's inner planes held. The barriers use this stack's line-up, HSE06 edges for the channel, and dielectric-dependent PBE0 edges for the vibrating glass. The channel is two mirrored halves, whose backs are capped with hydrogen and face each other across a gap.", "check_against_measurements": {"summary": "Barriers for holes were compared with 18 photoemission values from three groups, mostly of simple oxides on GaN. A change of insulator within one group's values was 0.63 eV off, against 1.03 eV for predicting no change, but among the metal oxides alone it was hardly better than predicting no change. Barriers for electrons failed the same check (1.6 eV off, no better than no change), and oxynitrides, the interface's own dipole and the other properties are unchecked.", "properties": {"barrier for holes": {"bar": "missed, with an error in a change of 0.63 eV, where 0.5 was allowed and predicting no change gives 1.03", "least_change_taken_as_resolved": "0.65 eV"}}, "failed": {"barrier for electrons": "an error in a change of 1.63 eV, against a bar of 0.50 and 1.60 for predicting no change"}}, "known_limit": "Against 12 measured cases on GaN and SiC, ten of this method's conduction edges were within about 0.8 eV, as often high as low. MgO's was about 3 eV too low, and that of an oxide of Al and Ti 1.5 eV too high. So a change in the barrier for electrons between insulators was no better than predicting none.", "caveats": ["By our own rule, a cell is partly crystallised if its cations' strongest Bragg peak is over half a perfect crystal's. Glassy ones have 0.15 to 0.4 of it, and some lie between.", "The hybrid's gaps of these glasses can miss those of real films by about 2 eV either way. Silica's is 9.9 eV against a measured 8.9 (Afanas'ev and Stesmans, 2000), and MgO's barriers on GaN are 2.3 eV for holes and 0.1 for electrons, against a measured 1.2 and 2.8 (Supardan and colleagues, 2019)."], "quench_ps": 13.8, "partly_crystallised": false, "strongest_bragg_peak_of_the_cations": 0.397, "barriers_ev": {"electrons": -0.831, "holes": 1.721}, "r2scan_gap_at_one_k_point_ev": 0.006, "largest_force_left_ev_angstrom": 0.132, "structure_from_learned_potential": {"lattice_angstrom": [[9.228, 5.328, 0.0], [-9.228, 5.328, 0.0], [0.0, 0.0, 45.556]], "sites_fractional": [["Si", 0.0033, 0.5094, 0.6006], ["Si", 0.1696, 0.8399, 0.6021], ["Si", 0.0013, 0.0031, 0.6017], ["Si", 0.1643, 0.3381, 0.6031], ["Si", 0.3366, 0.6711, 0.6025], ["Si", 0.335, 0.1731, 0.6018], ["Si", 0.5014, 0.5021, 0.6034], ["Si", 0.6675, 0.8378, 0.6016], ["Si", 0.5008, 0.0047, 0.6016], ["Si", 0.6717, 0.3382, 0.6029], ["Si", 0.8371, 0.6724, 0.6015], ["Si", 0.8358, 0.1709, 0.6018], ["C", 0.1723, 0.6748, 0.5877], ["C", 0.335, 0.0055, 0.5879], ["C", 0.167, 0.1713, 0.5884], ["C", 0.3344, 0.5027, 0.5887], ["C", 0.5017, 0.838, 0.5878], ["C", 0.5032, 0.3372, 0.5883], ["C", 0.6676, 0.6702, 0.5886], ["C", 0.8351, 0.0033, 0.5878], ["C", 0.6684, 0.1698, 0.5883], ["C", 0.8343, 0.5051, 0.5873], ["C", 0.0031, 0.8378, 0.5876], ["C", 0.0001, 0.3382, 0.5876], ["Si", 0.1679, 0.6683, 0.5465], ["Si", 0.3335, 0.0008, 0.5465], ["Si", 0.1667, 0.1677, 0.5468], ["Si", 0.3334, 0.5002, 0.5471], ["Si", 0.5001, 0.834, 0.5465], ["Si", 0.5007, 0.3342, 0.5469], ["Si", 0.6664, 0.6668, 0.5468], ["Si", 0.8336, 0.0005, 0.5464], ["Si", 0.6669, 0.1673, 0.5467], ["Si", 0.833, 0.5006, 0.5464], ["Si", 0.0006, 0.8339, 0.5464], ["Si", 1.0, 0.334, 0.5465], ["C", 0.1667, 0.5, 0.5326], ["C", 0.3333, 0.8333, 0.5326], ["C", 0.1667, 1.0, 0.5326], ["C", 0.3333, 0.3333, 0.5326], ["C", 0.5, 0.6667, 0.5326], ["C", 0.5, 0.1667, 0.5326], ["C", 0.6667, 0.5, 0.5326], ["C", 0.8333, 0.8333, 0.5326], ["C", 0.6667, 1.0, 0.5326], ["C", 0.8333, 0.3333, 0.5326], ["C", 0.0, 0.6667, 0.5326], ["C", 0.0, 0.1667, 0.5326], ["Si", 0.1667, 0.5, 0.491], ["Si", 0.3333, 0.8333, 0.491], ["Si", 0.1667, 1.0, 0.491], ["Si", 0.3333, 0.3333, 0.491], ["Si", 0.5, 0.6667, 0.491], ["Si", 0.5, 0.1667, 0.491], ["Si", 0.6667, 0.5, 0.491], ["Si", 0.8333, 0.8333, 0.491], ["Si", 0.6667, 1.0, 0.491], ["Si", 0.8333, 0.3333, 0.491], ["Si", 0.0, 0.6667, 0.491], ["Si", 0.0, 0.1667, 0.491], ["C", 0.1667, 0.6667, 0.4772], ["C", 0.3333, 0.0, 0.4772], ["C", 0.1667, 0.1667, 0.4772], ["C", 0.3333, 0.5, 0.4772], ["C", 0.5, 0.8333, 0.4772], ["C", 0.5, 0.3333, 0.4772], ["C", 0.6667, 0.6667, 0.4772], ["C", 0.8333, 0.0, 0.4772], ["C", 0.6667, 0.1667, 0.4772], ["C", 0.8333, 0.5, 0.4772], ["C", 0.0, 0.8333, 0.4772], ["C", 0.0, 0.3333, 0.4772], ["Si", 0.1667, 0.6667, 0.4357], ["Si", 0.3333, 0.0, 0.4357], ["Si", 0.1667, 0.1667, 0.4357], ["Si", 0.3333, 0.5, 0.4357], ["Si", 0.5, 0.8333, 0.4357], ["Si", 0.5, 0.3333, 0.4357], ["Si", 0.6667, 0.6667, 0.4357], ["Si", 0.8333, 0.0, 0.4357], ["Si", 0.6667, 0.1667, 0.4357], ["Si", 0.8333, 0.5, 0.4357], ["Si", 0.0, 0.8333, 0.4357], ["Si", 0.0, 0.3333, 0.4357], ["C", 1.0, 0.5, 0.422], ["C", 0.1667, 0.8333, 0.422], ["C", 0.0, 0.0, 0.422], ["C", 0.1667, 0.3333, 0.422], ["C", 0.3333, 0.6667, 0.422], ["C", 0.3333, 0.1667, 0.422], ["C", 0.5, 0.5, 0.422], ["C", 0.6667, 0.8333, 0.422], ["C", 0.5, 1.0, 0.422], ["C", 0.6667, 0.3333, 0.422], ["C", 0.8333, 0.6667, 0.422], ["C", 0.8333, 0.1667, 0.422], ["Si", 1.0, 0.5, 0.3805], ["Si", 0.1667, 0.8333, 0.3805], ["Si", 0.0, 0.0, 0.3805], ["Si", 0.1667, 0.3333, 0.3805], ["Si", 0.3333, 0.6667, 0.3805], ["Si", 0.3333, 0.1667, 0.3805], ["Si", 0.5, 0.5, 0.3805], ["Si", 0.6667, 0.8333, 0.3805], ["Si", 0.5, 1.0, 0.3805], ["Si", 0.6667, 0.3333, 0.3805], ["Si", 0.8333, 0.6667, 0.3805], ["Si", 0.8333, 0.1667, 0.3805], ["C", 0.1667, 0.6667, 0.3666], ["C", 0.3333, 0.0, 0.3666], ["C", 0.1667, 0.1667, 0.3666], ["C", 0.3333, 0.5, 0.3666], ["C", 0.5, 0.8333, 0.3666], ["C", 0.5, 0.3333, 0.3666], ["C", 0.6667, 0.6667, 0.3666], ["C", 0.8333, 0.0, 0.3666], ["C", 0.6667, 0.1667, 0.3666], ["C", 0.8333, 0.5, 0.3666], ["C", 0.0, 0.8333, 0.3666], ["C", 0.0, 0.3333, 0.3666], ["H", 0.1667, 0.6667, 0.3431], ["H", 0.3333, 0.0, 0.3431], ["H", 0.1667, 0.1667, 0.3431], ["H", 0.3333, 0.5, 0.3431], ["H", 0.5, 0.8333, 0.3431], ["H", 0.5, 0.3333, 0.3431], ["H", 0.6667, 0.6667, 0.3431], ["H", 0.8333, 0.0, 0.3431], ["H", 0.6667, 0.1667, 0.3431], ["H", 0.8333, 0.5, 0.3431], ["H", 0.0, 0.8333, 0.3431], ["H", 0.0, 0.3333, 0.3431], ["Si", 0.0002, 0.498, 0.9994], ["Si", 0.1632, 0.8268, 0.9991], ["Si", 0.9984, 0.9977, 0.0], ["Si", 0.1612, 0.3275, 0.9993], ["Si", 0.3305, 0.6655, 0.9987], ["Si", 0.3305, 0.1651, 0.9975], ["Si", 0.4989, 0.5004, 0.0007], ["Si", 0.6645, 0.8291, 0.0009], ["Si", 0.4957, 0.0005, 0.9999], ["Si", 0.6653, 0.3335, 0.9989], ["Si", 0.831, 0.6668, 0.9998], ["Si", 0.8296, 0.167, 0.0005], ["C", 0.1646, 0.663, 0.0139], ["C", 0.3281, 0.9978, 0.0134], ["C", 0.1646, 0.1639, 0.0137], ["C", 0.3284, 0.4975, 0.0133], ["C", 0.4977, 0.8318, 0.0135], ["C", 0.498, 0.331, 0.0132], ["C", 0.6658, 0.6656, 0.0152], ["C", 0.832, 0.9998, 0.0136], ["C", 0.6645, 0.167, 0.014], ["C", 0.8336, 0.4998, 0.0131], ["C", 0.9991, 0.8326, 0.0138], ["C", 0.9972, 0.3315, 0.0141], ["Si", 0.1664, 0.6659, 0.055], ["Si", 0.3321, 0.9999, 0.0546], ["Si", 0.1668, 0.1661, 0.0548], ["Si", 0.3321, 0.4996, 0.0547], ["Si", 0.4992, 0.8327, 0.0548], ["Si", 0.4995, 0.3324, 0.0546], ["Si", 0.6667, 0.6665, 0.0556], ["Si", 0.8334, 0.0002, 0.0551], ["Si", 0.6663, 0.167, 0.0551], ["Si", 0.8334, 0.4999, 0.0546], ["Si", 0.0003, 0.8335, 0.0549], ["Si", 0.9997, 0.3332, 0.0551], ["C", 0.1667, 0.5, 0.069], ["C", 0.3333, 0.8333, 0.069], ["C", 0.1667, 1.0, 0.069], ["C", 0.3333, 0.3333, 0.069], ["C", 0.5, 0.6667, 0.069], ["C", 0.5, 0.1667, 0.069], ["C", 0.6667, 0.5, 0.069], ["C", 0.8333, 0.8333, 0.069], ["C", 0.6667, 1.0, 0.069], ["C", 0.8333, 0.3333, 0.069], ["C", 0.0, 0.6667, 0.069], ["C", 0.0, 0.1667, 0.069], ["Si", 0.1667, 0.5, 0.1105], ["Si", 0.3333, 0.8333, 0.1105], ["Si", 0.1667, 1.0, 0.1105], ["Si", 0.3333, 0.3333, 0.1105], ["Si", 0.5, 0.6667, 0.1105], ["Si", 0.5, 0.1667, 0.1105], ["Si", 0.6667, 0.5, 0.1105], ["Si", 0.8333, 0.8333, 0.1105], ["Si", 0.6667, 1.0, 0.1105], ["Si", 0.8333, 0.3333, 0.1105], ["Si", 0.0, 0.6667, 0.1105], ["Si", 0.0, 0.1667, 0.1105], ["C", 0.1667, 0.6667, 0.1244], ["C", 0.3333, 0.0, 0.1244], ["C", 0.1667, 0.1667, 0.1244], ["C", 0.3333, 0.5, 0.1244], ["C", 0.5, 0.8333, 0.1244], ["C", 0.5, 0.3333, 0.1244], ["C", 0.6667, 0.6667, 0.1244], ["C", 0.8333, 0.0, 0.1244], ["C", 0.6667, 0.1667, 0.1244], ["C", 0.8333, 0.5, 0.1244], ["C", 0.0, 0.8333, 0.1244], ["C", 0.0, 0.3333, 0.1244], ["Si", 0.1667, 0.6667, 0.1658], ["Si", 0.3333, 0.0, 0.1658], ["Si", 0.1667, 0.1667, 0.1658], ["Si", 0.3333, 0.5, 0.1658], ["Si", 0.5, 0.8333, 0.1658], ["Si", 0.5, 0.3333, 0.1658], ["Si", 0.6667, 0.6667, 0.1658], ["Si", 0.8333, 0.0, 0.1658], ["Si", 0.6667, 0.1667, 0.1658], ["Si", 0.8333, 0.5, 0.1658], ["Si", 0.0, 0.8333, 0.1658], ["Si", 0.0, 0.3333, 0.1658], ["C", 1.0, 0.5, 0.1795], ["C", 0.1667, 0.8333, 0.1795], ["C", 0.0, 0.0, 0.1795], ["C", 0.1667, 0.3333, 0.1795], ["C", 0.3333, 0.6667, 0.1795], ["C", 0.3333, 0.1667, 0.1795], ["C", 0.5, 0.5, 0.1795], ["C", 0.6667, 0.8333, 0.1795], ["C", 0.5, 1.0, 0.1795], ["C", 0.6667, 0.3333, 0.1795], ["C", 0.8333, 0.6667, 0.1795], ["C", 0.8333, 0.1667, 0.1795], ["Si", 1.0, 0.5, 0.2211], ["Si", 0.1667, 0.8333, 0.2211], ["Si", 0.0, 0.0, 0.2211], ["Si", 0.1667, 0.3333, 0.2211], ["Si", 0.3333, 0.6667, 0.2211], ["Si", 0.3333, 0.1667, 0.2211], ["Si", 0.5, 0.5, 0.2211], ["Si", 0.6667, 0.8333, 0.2211], ["Si", 0.5, 1.0, 0.2211], ["Si", 0.6667, 0.3333, 0.2211], ["Si", 0.8333, 0.6667, 0.2211], ["Si", 0.8333, 0.1667, 0.2211], ["C", 0.1667, 0.6667, 0.2349], ["C", 0.3333, 0.0, 0.2349], ["C", 0.1667, 0.1667, 0.2349], ["C", 0.3333, 0.5, 0.2349], ["C", 0.5, 0.8333, 0.2349], ["C", 0.5, 0.3333, 0.2349], ["C", 0.6667, 0.6667, 0.2349], ["C", 0.8333, 0.0, 0.2349], ["C", 0.6667, 0.1667, 0.2349], ["C", 0.8333, 0.5, 0.2349], ["C", 0.0, 0.8333, 0.2349], ["C", 0.0, 0.3333, 0.2349], ["H", 0.1667, 0.6667, 0.2584], ["H", 0.3333, 0.0, 0.2584], ["H", 0.1667, 0.1667, 0.2584], ["H", 0.3333, 0.5, 0.2584], ["H", 0.5, 0.8333, 0.2584], ["H", 0.5, 0.3333, 0.2584], ["H", 0.6667, 0.6667, 0.2584], ["H", 0.8333, 0.0, 0.2584], ["H", 0.6667, 0.1667, 0.2584], ["H", 0.8333, 0.5, 0.2584], ["H", 0.0, 0.8333, 0.2584], ["H", 0.0, 0.3333, 0.2584], ["O", 0.1701, 0.9816, 0.6916], ["Sn", 0.063, 0.5893, 0.8344], ["O", 0.4879, 0.9983, 0.6379], ["Sn", 0.8378, 0.0094, 0.6645], ["O", 0.8322, 0.0451, 0.7656], ["La", 0.9578, 0.3905, 0.6725], ["O", 0.6388, 0.6295, 0.9112], ["O", 0.7079, 0.4287, 0.7734], ["O", 0.6529, 0.139, 0.9118], ["O", 0.8093, 0.9743, 0.9175], ["O", 0.55, 0.486, 0.7176], ["O", 0.8717, 0.8729, 0.6896], ["Sn", 0.1746, 0.4671, 0.7362], ["O", 0.2652, 0.7972, 0.9105], ["O", 0.3323, 0.1769, 0.6377], ["O", 0.5846, 0.37, 0.8912], ["Sn", 0.5322, 0.6667, 0.8482], ["Sn", 0.0047, 0.8216, 0.6675], ["O", 0.1274, 0.5197, 0.8675], ["O", 0.112, 0.1823, 0.787], ["O", 0.3271, 0.6753, 0.9628], ["O", 0.3202, 0.061, 0.8875], ["O", 0.9885, 0.9922, 0.9633], ["O", 0.211, 0.3033, 0.726], ["O", 0.1784, 0.501, 0.6934], ["O", 0.6613, 0.9785, 0.6878], ["O", 0.9595, 0.6531, 0.8017], ["O", 0.2458, 0.4934, 0.9149], ["La", 0.1673, 0.9631, 0.9271], ["O", 0.8946, 0.5098, 0.9133], ["O", 0.5064, 0.4979, 0.639], ["O", 0.537, 0.8302, 0.7535], ["O", 0.9666, 0.3806, 0.7449], ["O", 0.7317, 0.6573, 0.8517], ["La", 0.1122, 0.9321, 0.8065], ["O", 0.8459, 0.6847, 0.6375], ["O", 0.5221, 0.8686, 0.877], ["O", 0.5028, 0.5122, 0.9661], ["Sn", 0.3544, 0.0466, 0.6658], ["O", 0.3952, 0.2331, 0.7654], ["La", 0.7554, 0.1459, 0.7287], ["Sn", 0.9818, 0.1546, 0.9374], ["O", 0.6657, 0.8502, 0.6379], ["O", 0.6104, 0.6238, 0.8013], ["O", 0.3683, 0.5514, 0.7602], ["O", 0.0102, 0.5303, 0.6352], ["Sn", 0.3549, 0.731, 0.7831], ["O", 0.184, 0.8043, 0.8444], ["Sn", 0.701, 0.8382, 0.7849], ["Sn", 0.5501, 0.6654, 0.7315], ["Sn", 0.3573, 0.9055, 0.8699], ["O", 0.4937, 0.0073, 0.9651], ["O", 0.6703, 0.3373, 0.9633], ["Sn", 0.1392, 0.3465, 0.8802], ["O", 0.7698, 0.1752, 0.8151], ["O", 0.1527, 0.8045, 0.9639], ["O", 0.9983, 0.208, 0.8494], ["La", 0.3467, 0.3613, 0.7987], ["O", 0.1415, 0.1862, 0.9095], ["O", 0.8307, 0.1742, 0.9639], ["O", 0.5541, 0.3605, 0.8253], ["O", 0.9899, 0.9912, 0.6379], ["La", 0.3128, 0.39, 0.6763], ["O", 0.0028, 0.4856, 0.9629], ["O", 0.5179, 0.0949, 0.8505], ["O", 0.4832, 0.6645, 0.6912], ["O", 0.3297, 0.3616, 0.8653], ["Sn", 0.5497, 0.3093, 0.7345], ["O", 0.1534, 0.3388, 0.6385], ["La", 0.0408, 0.0613, 0.7315], ["O", 0.3481, 0.6766, 0.6381], ["O", 0.3327, 0.9081, 0.7875], ["La", 0.6887, 0.5004, 0.6724], ["La", 0.9209, 0.5878, 0.7458], ["O", 0.5347, 0.821, 0.8115], ["Sn", 0.4345, 0.2392, 0.861], ["O", 0.8313, 0.6755, 0.9648], ["La", 0.54, 0.1478, 0.7992], ["Sn", 0.7929, 0.3166, 0.933], ["Sn", 0.7932, 0.7892, 0.9351], ["La", 0.7462, 0.1117, 0.8686], ["O", 0.9447, 0.2789, 0.9086], ["O", 0.7478, 0.7528, 0.7492], ["O", 0.8413, 0.1673, 0.6377], ["Sn", 0.7781, 0.5741, 0.8877], ["O", 0.3672, 0.8894, 0.6883], ["O", 0.9354, 0.7822, 0.9063], ["O", 0.6857, 0.3427, 0.6382], ["O", 0.1448, 0.3098, 0.964], ["O", 0.8524, 0.4978, 0.8494], ["O", 0.4457, 0.2199, 0.6941], ["La", 0.4079, 0.3922, 0.9262], ["Sn", 0.7415, 0.5414, 0.8149], ["O", 0.7424, 0.3721, 0.7126], ["O", 0.0839, 0.892, 0.7555], ["Sn", 0.4879, 0.8247, 0.6661], ["O", 0.9421, 0.6432, 0.6924], ["O", 0.1728, 0.8609, 0.6384], ["Sn", 0.1584, 0.6063, 0.9324], ["O", 0.8644, 0.9294, 0.8149], ["O", 0.3212, 0.1657, 0.962], ["O", 0.3041, 0.1347, 0.8252], ["O", 0.2033, 0.5671, 0.8073], ["La", 0.5368, 0.8898, 0.9308], ["O", 0.946, 0.1685, 0.6944], ["Sn", 0.9327, 0.1439, 0.8065], ["O", 0.2027, 0.6713, 0.7482], ["O", 0.5442, 0.1183, 0.746], ["O", 0.6669, 0.8257, 0.9653], ["La", 0.2996, 0.9267, 0.7351]]}, "structure_after_r2scan": {"lattice_angstrom": [[9.228, 5.328, 0.0], [-9.228, 5.328, 0.0], [0.0, 0.0, 45.556]], "sites_fractional": [["Si", 0.0022, 0.5073, 0.6005], ["Si", 0.1693, 0.8376, 0.6018], ["Si", 0.0011, 0.001, 0.6017], ["Si", 0.1648, 0.3367, 0.603], ["Si", 0.3368, 0.6694, 0.6025], ["Si", 0.3345, 0.1705, 0.6019], ["Si", 0.5014, 0.4998, 0.6035], ["Si", 0.6671, 0.8358, 0.6013], ["Si", 0.5007, 0.0025, 0.6017], ["Si", 0.6709, 0.3356, 0.6025], ["Si", 0.8366, 0.6705, 0.6014], ["Si", 0.8354, 0.1685, 0.6019], ["C", 0.1713, 0.672, 0.5878], ["C", 0.3346, 0.0032, 0.588], ["C", 0.1664, 0.169, 0.5885], ["C", 0.3341, 0.5006, 0.5887], ["C", 0.5012, 0.8358, 0.5877], ["C", 0.5017, 0.3343, 0.5882], ["C", 0.6668, 0.6679, 0.5887], ["C", 0.8346, 0.001, 0.5878], ["C", 0.6678, 0.1672, 0.5882], ["C", 0.8328, 0.5028, 0.5871], ["C", 0.0024, 0.8355, 0.5876], ["C", 0.9994, 0.3361, 0.5878], ["Si", 0.1682, 0.6682, 0.5466], ["Si", 0.3338, 0.0008, 0.5466], ["Si", 0.1669, 0.1676, 0.5469], ["Si", 0.3338, 0.5002, 0.5471], ["Si", 0.5004, 0.834, 0.5465], ["Si", 0.5007, 0.3339, 0.5469], ["Si", 0.6666, 0.6666, 0.5469], ["Si", 0.8338, 0.0004, 0.5465], ["Si", 0.6672, 0.1671, 0.5467], ["Si", 0.8331, 0.5005, 0.5463], ["Si", 0.0008, 0.8338, 0.5464], ["Si", 0.0002, 0.334, 0.5466], ["C", 0.1667, 0.5, 0.5326], ["C", 0.3333, 0.8333, 0.5326], ["C", 0.1667, 1.0, 0.5326], ["C", 0.3333, 0.3333, 0.5326], ["C", 0.5, 0.6667, 0.5326], ["C", 0.5, 0.1667, 0.5326], ["C", 0.6667, 0.5, 0.5326], ["C", 0.8333, 0.8333, 0.5326], ["C", 0.6667, 1.0, 0.5326], ["C", 0.8333, 0.3333, 0.5326], ["C", 0.0, 0.6667, 0.5326], ["C", 0.0, 0.1667, 0.5326], ["Si", 0.1667, 0.5, 0.491], ["Si", 0.3333, 0.8333, 0.491], ["Si", 0.1667, 1.0, 0.491], ["Si", 0.3333, 0.3333, 0.491], ["Si", 0.5, 0.6667, 0.491], ["Si", 0.5, 0.1667, 0.491], ["Si", 0.6667, 0.5, 0.491], ["Si", 0.8333, 0.8333, 0.491], ["Si", 0.6667, 1.0, 0.491], ["Si", 0.8333, 0.3333, 0.491], ["Si", 0.0, 0.6667, 0.491], ["Si", 0.0, 0.1667, 0.491], ["C", 0.1667, 0.6667, 0.4772], ["C", 0.3333, 0.0, 0.4772], ["C", 0.1667, 0.1667, 0.4772], ["C", 0.3333, 0.5, 0.4772], ["C", 0.5, 0.8333, 0.4772], ["C", 0.5, 0.3333, 0.4772], ["C", 0.6667, 0.6667, 0.4772], ["C", 0.8333, 0.0, 0.4772], ["C", 0.6667, 0.1667, 0.4772], ["C", 0.8333, 0.5, 0.4772], ["C", 0.0, 0.8333, 0.4772], ["C", 0.0, 0.3333, 0.4772], ["Si", 0.1667, 0.6667, 0.4357], ["Si", 0.3333, 0.0, 0.4357], ["Si", 0.1667, 0.1667, 0.4357], ["Si", 0.3333, 0.5, 0.4357], ["Si", 0.5, 0.8333, 0.4357], ["Si", 0.5, 0.3333, 0.4357], ["Si", 0.6667, 0.6667, 0.4357], ["Si", 0.8333, 0.0, 0.4357], ["Si", 0.6667, 0.1667, 0.4357], ["Si", 0.8333, 0.5, 0.4357], ["Si", 0.0, 0.8333, 0.4357], ["Si", 0.0, 0.3333, 0.4357], ["C", 1.0, 0.5, 0.422], ["C", 0.1667, 0.8333, 0.422], ["C", 0.0, 0.0, 0.422], ["C", 0.1667, 0.3333, 0.422], ["C", 0.3333, 0.6667, 0.422], ["C", 0.3333, 0.1667, 0.422], ["C", 0.5, 0.5, 0.422], ["C", 0.6667, 0.8333, 0.422], ["C", 0.5, 1.0, 0.422], ["C", 0.6667, 0.3333, 0.422], ["C", 0.8333, 0.6667, 0.422], ["C", 0.8333, 0.1667, 0.422], ["Si", 1.0, 0.5, 0.3805], ["Si", 0.1667, 0.8333, 0.3805], ["Si", 0.0, 0.0, 0.3805], ["Si", 0.1667, 0.3333, 0.3805], ["Si", 0.3333, 0.6667, 0.3805], ["Si", 0.3333, 0.1667, 0.3805], ["Si", 0.5, 0.5, 0.3805], ["Si", 0.6667, 0.8333, 0.3805], ["Si", 0.5, 1.0, 0.3805], ["Si", 0.6667, 0.3333, 0.3805], ["Si", 0.8333, 0.6667, 0.3805], ["Si", 0.8333, 0.1667, 0.3805], ["C", 0.1667, 0.6667, 0.3666], ["C", 0.3333, 0.0, 0.3666], ["C", 0.1667, 0.1667, 0.3666], ["C", 0.3333, 0.5, 0.3666], ["C", 0.5, 0.8333, 0.3666], ["C", 0.5, 0.3333, 0.3666], ["C", 0.6667, 0.6667, 0.3666], ["C", 0.8333, 0.0, 0.3666], ["C", 0.6667, 0.1667, 0.3666], ["C", 0.8333, 0.5, 0.3666], ["C", 0.0, 0.8333, 0.3666], ["C", 0.0, 0.3333, 0.3666], ["H", 0.1667, 0.6667, 0.3431], ["H", 0.3333, 0.0, 0.3431], ["H", 0.1667, 0.1667, 0.3431], ["H", 0.3333, 0.5, 0.3431], ["H", 0.5, 0.8333, 0.3431], ["H", 0.5, 0.3333, 0.3431], ["H", 0.6667, 0.6667, 0.3431], ["H", 0.8333, 0.0, 0.3431], ["H", 0.6667, 0.1667, 0.3431], ["H", 0.8333, 0.5, 0.3431], ["H", 0.0, 0.8333, 0.3431], ["H", 0.0, 0.3333, 0.3431], ["Si", 0.0014, 0.4975, 0.9991], ["Si", 0.1648, 0.8272, 0.9993], ["Si", 0.9992, 0.996, 0.0001], ["Si", 0.1627, 0.3272, 0.9992], ["Si", 0.332, 0.6647, 0.9991], ["Si", 0.3315, 0.1639, 0.9975], ["Si", 0.4997, 0.5, 0.0005], ["Si", 0.666, 0.8285, 0.0008], ["Si", 0.497, 0.9999, 0.9999], ["Si", 0.6661, 0.3324, 0.9986], ["Si", 0.8321, 0.6655, 0.9997], ["Si", 0.8307, 0.1655, 0.0004], ["C", 0.1654, 0.662, 0.0137], ["C", 0.3292, 0.9969, 0.0135], ["C", 0.1648, 0.1626, 0.0134], ["C", 0.3288, 0.4962, 0.0133], ["C", 0.4986, 0.8308, 0.0133], ["C", 0.4983, 0.3299, 0.0129], ["C", 0.666, 0.6641, 0.0149], ["C", 0.8325, 0.9984, 0.0134], ["C", 0.6651, 0.1656, 0.0137], ["C", 0.8338, 0.4981, 0.0127], ["C", 0.9991, 0.8308, 0.0137], ["C", 0.9977, 0.3304, 0.0138], ["Si", 0.1666, 0.6659, 0.055], ["Si", 0.3326, 0.0001, 0.0547], ["Si", 0.167, 0.1662, 0.0548], ["Si", 0.3324, 0.4995, 0.0547], ["Si", 0.4997, 0.8329, 0.0549], ["Si", 0.4999, 0.3325, 0.0545], ["Si", 0.667, 0.6665, 0.0555], ["Si", 0.8337, 0.0002, 0.0551], ["Si", 0.6667, 0.1671, 0.055], ["Si", 0.8339, 0.4999, 0.0546], ["Si", 0.0005, 0.8335, 0.055], ["Si", 0.0001, 0.3335, 0.055], ["C", 0.1667, 0.5, 0.069], ["C", 0.3333, 0.8333, 0.069], ["C", 0.1667, 1.0, 0.069], ["C", 0.3333, 0.3333, 0.069], ["C", 0.5, 0.6667, 0.069], ["C", 0.5, 0.1667, 0.069], ["C", 0.6667, 0.5, 0.069], ["C", 0.8333, 0.8333, 0.069], ["C", 0.6667, 1.0, 0.069], ["C", 0.8333, 0.3333, 0.069], ["C", 0.0, 0.6667, 0.069], ["C", 0.0, 0.1667, 0.069], ["Si", 0.1667, 0.5, 0.1105], ["Si", 0.3333, 0.8333, 0.1105], ["Si", 0.1667, 1.0, 0.1105], ["Si", 0.3333, 0.3333, 0.1105], ["Si", 0.5, 0.6667, 0.1105], ["Si", 0.5, 0.1667, 0.1105], ["Si", 0.6667, 0.5, 0.1105], ["Si", 0.8333, 0.8333, 0.1105], ["Si", 0.6667, 1.0, 0.1105], ["Si", 0.8333, 0.3333, 0.1105], ["Si", 0.0, 0.6667, 0.1105], ["Si", 0.0, 0.1667, 0.1105], ["C", 0.1667, 0.6667, 0.1244], ["C", 0.3333, 0.0, 0.1244], ["C", 0.1667, 0.1667, 0.1244], ["C", 0.3333, 0.5, 0.1244], ["C", 0.5, 0.8333, 0.1244], ["C", 0.5, 0.3333, 0.1244], ["C", 0.6667, 0.6667, 0.1244], ["C", 0.8333, 0.0, 0.1244], ["C", 0.6667, 0.1667, 0.1244], ["C", 0.8333, 0.5, 0.1244], ["C", 0.0, 0.8333, 0.1244], ["C", 0.0, 0.3333, 0.1244], ["Si", 0.1667, 0.6667, 0.1658], ["Si", 0.3333, 0.0, 0.1658], ["Si", 0.1667, 0.1667, 0.1658], ["Si", 0.3333, 0.5, 0.1658], ["Si", 0.5, 0.8333, 0.1658], ["Si", 0.5, 0.3333, 0.1658], ["Si", 0.6667, 0.6667, 0.1658], ["Si", 0.8333, 0.0, 0.1658], ["Si", 0.6667, 0.1667, 0.1658], ["Si", 0.8333, 0.5, 0.1658], ["Si", 0.0, 0.8333, 0.1658], ["Si", 0.0, 0.3333, 0.1658], ["C", 1.0, 0.5, 0.1795], ["C", 0.1667, 0.8333, 0.1795], ["C", 0.0, 0.0, 0.1795], ["C", 0.1667, 0.3333, 0.1795], ["C", 0.3333, 0.6667, 0.1795], ["C", 0.3333, 0.1667, 0.1795], ["C", 0.5, 0.5, 0.1795], ["C", 0.6667, 0.8333, 0.1795], ["C", 0.5, 1.0, 0.1795], ["C", 0.6667, 0.3333, 0.1795], ["C", 0.8333, 0.6667, 0.1795], ["C", 0.8333, 0.1667, 0.1795], ["Si", 1.0, 0.5, 0.2211], ["Si", 0.1667, 0.8333, 0.2211], ["Si", 0.0, 0.0, 0.2211], ["Si", 0.1667, 0.3333, 0.2211], ["Si", 0.3333, 0.6667, 0.2211], ["Si", 0.3333, 0.1667, 0.2211], ["Si", 0.5, 0.5, 0.2211], ["Si", 0.6667, 0.8333, 0.2211], ["Si", 0.5, 1.0, 0.2211], ["Si", 0.6667, 0.3333, 0.2211], ["Si", 0.8333, 0.6667, 0.2211], ["Si", 0.8333, 0.1667, 0.2211], ["C", 0.1667, 0.6667, 0.2349], ["C", 0.3333, 0.0, 0.2349], ["C", 0.1667, 0.1667, 0.2349], ["C", 0.3333, 0.5, 0.2349], ["C", 0.5, 0.8333, 0.2349], ["C", 0.5, 0.3333, 0.2349], ["C", 0.6667, 0.6667, 0.2349], ["C", 0.8333, 0.0, 0.2349], ["C", 0.6667, 0.1667, 0.2349], ["C", 0.8333, 0.5, 0.2349], ["C", 0.0, 0.8333, 0.2349], ["C", 0.0, 0.3333, 0.2349], ["H", 0.1667, 0.6667, 0.2584], ["H", 0.3333, 0.0, 0.2584], ["H", 0.1667, 0.1667, 0.2584], ["H", 0.3333, 0.5, 0.2584], ["H", 0.5, 0.8333, 0.2584], ["H", 0.5, 0.3333, 0.2584], ["H", 0.6667, 0.6667, 0.2584], ["H", 0.8333, 0.0, 0.2584], ["H", 0.6667, 0.1667, 0.2584], ["H", 0.8333, 0.5, 0.2584], ["H", 0.0, 0.8333, 0.2584], ["H", 0.0, 0.3333, 0.2584], ["O", 0.1715, 0.9746, 0.6912], ["Sn", 0.061, 0.5741, 0.8338], ["O", 0.4892, 0.9945, 0.638], ["Sn", 0.8383, 0.0028, 0.6641], ["O", 0.8317, 0.0294, 0.7664], ["La", 0.9702, 0.3863, 0.6717], ["O", 0.6377, 0.6209, 0.9111], ["O", 0.7077, 0.4124, 0.7724], ["O", 0.6552, 0.1305, 0.9113], ["O", 0.8144, 0.9689, 0.9168], ["O", 0.547, 0.4698, 0.7174], ["O", 0.8709, 0.8636, 0.6891], ["Sn", 0.1793, 0.4527, 0.7359], ["O", 0.268, 0.7829, 0.9101], ["O", 0.331, 0.1708, 0.638], ["O", 0.5812, 0.3593, 0.8907], ["Sn", 0.5284, 0.6574, 0.8501], ["Sn", 0.0051, 0.8145, 0.6671], ["O", 0.1263, 0.5008, 0.8658], ["O", 0.1125, 0.1563, 0.7882], ["O", 0.3307, 0.6711, 0.9629], ["O", 0.323, 0.0458, 0.8872], ["O", 0.9915, 0.989, 0.963], ["O", 0.209, 0.2839, 0.7274], ["O", 0.1898, 0.4879, 0.6933], ["O", 0.6631, 0.9706, 0.6881], ["O", 0.958, 0.6394, 0.801], ["O", 0.2567, 0.4865, 0.9131], ["La", 0.1665, 0.9519, 0.927], ["O", 0.8844, 0.4924, 0.9118], ["O", 0.5049, 0.4912, 0.6391], ["O", 0.5401, 0.8129, 0.7549], ["O", 0.9716, 0.3709, 0.7439], ["O", 0.7176, 0.6417, 0.8519], ["La", 0.1169, 0.917, 0.8059], ["O", 0.8445, 0.6802, 0.6374], ["O", 0.521, 0.8394, 0.8758], ["O", 0.5017, 0.5104, 0.9657], ["Sn", 0.3551, 0.0369, 0.6653], ["O", 0.3955, 0.2101, 0.7646], ["La", 0.764, 0.1396, 0.7287], ["Sn", 0.9873, 0.1501, 0.9376], ["O", 0.6655, 0.8464, 0.6378], ["O", 0.6071, 0.6023, 0.8001], ["O", 0.3705, 0.5357, 0.7601], ["O", 0.0047, 0.5266, 0.6352], ["Sn", 0.3539, 0.7122, 0.7829], ["O", 0.1864, 0.7875, 0.8441], ["Sn", 0.7007, 0.8182, 0.785], ["Sn", 0.5531, 0.6517, 0.7311], ["Sn", 0.3587, 0.8887, 0.8698], ["O", 0.4945, 0.0039, 0.9649], ["O", 0.6692, 0.3324, 0.9627], ["Sn", 0.145, 0.3341, 0.8796], ["O", 0.775, 0.1601, 0.8162], ["O", 0.1575, 0.8077, 0.9642], ["O", 0.0015, 0.1881, 0.85], ["La", 0.3495, 0.3411, 0.7976], ["O", 0.1475, 0.1801, 0.9092], ["O", 0.8331, 0.1704, 0.9636], ["O", 0.5598, 0.3417, 0.8249], ["O", 0.9905, 0.9873, 0.6379], ["La", 0.3126, 0.3668, 0.6759], ["O", 0.005, 0.4842, 0.9622], ["O", 0.522, 0.0748, 0.8511], ["O", 0.4908, 0.6562, 0.6909], ["O", 0.3339, 0.3533, 0.8617], ["Sn", 0.5546, 0.2968, 0.7344], ["O", 0.1546, 0.336, 0.6385], ["La", 0.0388, 0.0416, 0.7312], ["O", 0.3474, 0.6747, 0.638], ["O", 0.3379, 0.8924, 0.7875], ["La", 0.6915, 0.4928, 0.6721], ["La", 0.9252, 0.5778, 0.745], ["O", 0.5302, 0.7935, 0.813], ["Sn", 0.4386, 0.224, 0.8607], ["O", 0.832, 0.6706, 0.9644], ["La", 0.5445, 0.1299, 0.7992], ["Sn", 0.7938, 0.3075, 0.9335], ["Sn", 0.7929, 0.7819, 0.9348], ["La", 0.7549, 0.0971, 0.8698], ["O", 0.9517, 0.2744, 0.9089], ["O", 0.7506, 0.737, 0.749], ["O", 0.8411, 0.1631, 0.6378], ["Sn", 0.7746, 0.5642, 0.8878], ["O", 0.3649, 0.8764, 0.6877], ["O", 0.9326, 0.772, 0.9055], ["O", 0.6812, 0.3369, 0.6379], ["O", 0.1474, 0.3106, 0.9635], ["O", 0.8535, 0.4965, 0.8494], ["O", 0.4493, 0.2081, 0.6938], ["La", 0.4127, 0.3771, 0.9276], ["Sn", 0.74, 0.5271, 0.8141], ["O", 0.7461, 0.3628, 0.7122], ["O", 0.0866, 0.8745, 0.755], ["Sn", 0.4898, 0.8151, 0.6662], ["O", 0.9462, 0.6367, 0.6921], ["O", 0.1734, 0.8574, 0.6384], ["Sn", 0.1683, 0.5918, 0.9327], ["O", 0.8622, 0.9079, 0.8149], ["O", 0.3218, 0.1615, 0.9618], ["O", 0.3122, 0.118, 0.825], ["O", 0.1966, 0.5497, 0.806], ["La", 0.539, 0.8855, 0.9318], ["O", 0.9526, 0.1608, 0.6937], ["Sn", 0.9337, 0.1227, 0.8072], ["O", 0.2093, 0.659, 0.7473], ["O", 0.551, 0.105, 0.7455], ["O", 0.6687, 0.8231, 0.9649], ["La", 0.3059, 0.9162, 0.7347]]}, "definitions": "The barrier for holes is the channel's valence edge less the insulator's, and that for electrons is the insulator's conduction edge less the channel's. By our own rule, the glass's valence edge passes over one filled level for every 20 anions, which in oxides usually puts it 0.2 to 0.7 eV under the highest, and with nitrogen can put it further. Its conduction edge passes over up to as many empty levels that are spread over fewer than ten atoms.", "run_times": ["r²SCAN and HSE06 on the channel's crystal (8 atoms): 8 s on 16 vCPUs (Intel Xeon).", "melt, quench and vibrations of the glass with PET-MAD, 6 runs (98 atoms): 1,470 to 5,160 s each on 4 vCPUs (AMD EPYC).", "r²SCAN relaxation of the glass in the DFT code, 6 runs (98 atoms): 181 to 805 s each on 16 vCPUs (AMD EPYC, Intel Xeon).", "levels of the glass in the DFT code, once with HSE06 and twice with dielectric-dependent PBE0, 6 runs (98 atoms): 335 to 535 s each on 16 vCPUs (AMD EPYC, Intel Xeon).", "melt and quench of the insulator on the channel with PET-MAD, 10 runs (278 atoms): 742 to 1,832 s each on 16 vCPUs (AMD EPYC, Intel Xeon).", "r²SCAN relaxation of the stack in the DFT code, 10 runs (374 atoms): 256 to 537 s each on 16 vCPUs (Intel Xeon)."]}